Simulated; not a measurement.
{"formula": "PdSe2O5", "space_group": "C2/c", "property": "point defect", "of": {"defect": "S on O's site", "site": ["O", "8f", 0.1296, 0.2299, 0.1266]}, "method": {"name": "r²SCAN+rVV10 supercell at one k-point, searched from several starting structures in PBEsol, corrected for its size, and set against HSE06's band edges", "program": "VASP 6.6.1, with our DFT code for the band edges and the permittivity, and pydefect 0.10.1 for the correction", "known_error": "This sort of defect wasn't checked systematically, but donors' levels deeper than 0.1 eV were 0.4 eV from measured ones on average, and anion vacancies' 0.6 eV; formation energies were 0.5 eV off for Schottky and Frenkel pairs, nearly all in halides, and a like calculation of neutral oxygen vacancies was 0.8 eV off."}, "notes": ["Charges from +2 to −2 were calculated, in a supercell of 80 atoms whose images lie 10.4 Å apart. There, at one mean-value k-point, away from Γ, VASP relaxed 17 defect structures with PBEsol, and then, with r²SCAN+rVV10, the best at each charge that the defect held. A relaxation stops, often at its first step in the second functional, once it is predicted to gain under 4 meV more in the first or 8 meV in the second, and that gain is counted. One that runs out of steps may have up to 50 meV left. The size correction (after Kumagai and Oba) uses a static permittivity of 5.7 to 8.3 by axis. Of three sites it is on the one that is lowest at a charge of 0, by 0.08 and 0.72 eV in PBEsol. Its other charges were started only there, and on another site its levels may differ.", "An electron that might trap itself beside it wasn't sought. Only the nearest neighbours are listed, so longer bonds may be left out. In such a compound of Pd, HSE06's gap may be too wide as well as too narrow, and the levels' depths err with it. The edges' error also passes into the formation energies of charged states, and of those with a shallow or localised carrier.", "The remaining notes are on the crystal's structure and ground state.", "In our tests on compounds of Rh, Ir, Pd, Pt or Au with oxygen or a halogen, the gap in r²SCAN+rVV10 was typically 30 to 50% narrower than HSE06's, which may itself be too wide."], "caution": "Some of these results are doubtful; see the notes after them.", "values": {"host_band_gap_eV": 2.85, "stable_charges": [0], "transition_levels": [], "formation_energy_with_fermi_level_at_valence_band_top_eV": {"0": 3.35}, "formation_energy_with_fermi_level_in_mid_gap_eV": 3.35, "growth_for_these_energies": {"chemical_potentials_from_elements_at_0_K_eV": {"S": -2.45, "O": -0.94}, "in_equilibrium_with": ["solid SeO₂ from the Materials Project", "solid PdSe from the Materials Project", "solid PdSO₄ from OQMD"]}}, "structure": {"cell": {"a": 12.172, "b": 5.598, "c": 7.065, "beta": 107.59}, "sites": [["Pd", "4a", 0, 0, 0], ["Se", "8f", 0.1397, 0.4115, 0.3208], ["O", "4e", 0, 0.5509, 0.25], ["O", "8f", 0.1296, 0.2299, 0.1266], ["O", "8f", 0.1292, 0.2314, 0.5076]], "relaxed_in": "r²SCAN+rVV10", "starting_structure": "a measured one from the Crystallography Open Database"}, "ground_state": {"method": "r²SCAN+rVV10", "program": "our DFT code", "energy_above_hull_meV_per_atom": 0, "magnetic_order": "none"}, "notes_on_the_results": {"notes": ["Aligned by the mean electrostatic potential, HSE06's valence-band top lies 0.97 eV below r²SCAN+rVV10's, and its conduction-band bottom 0.70 eV above r²SCAN+rVV10's, whose gap is 1.19 eV with the supercell's settings. Unless it is said below, a deep level stays put while those edges move, so its depth changes by that edge's shift.", "The defect is neutral at every Fermi level, with no level in the gap.", "At a charge of 0, it has 1 Se at 2.14 Å and 1 Pd at 2.22 Å, where O had 1 Se at 1.68 Å and 1 Pd at 2.02 Å, and lies 0.3 Å off the site.", "By these energies the crystal can't form from O₂ at 1000 K and 1 bar (−1.10 eV for O), so the growth that needs the least of that gas is taken, whether or not it is the best."]}, "run_times": {"this_property": ["Our DFT code, r²SCAN single point, 2 runs (16 atoms): 14 s (48 k-points) and 14 s (200 k-points) on 4 vCPUs.", "Our DFT code, r²SCAN single point with band energies (16 atoms, 48 k-points, bands at 88 k-points): 10 s on 16 vCPUs (AMD EPYC).", "Our DFT code, r²SCAN single point with band energies, 2 runs (16 atoms): 13 s (48 k-points, bands at 26 k-points) and 14 s (108 k-points, bands at 4 k-points) on 4 vCPUs.", "Our DFT code, HSE06 single point with band energies (16 atoms, 75 k-points, bands at 2 k-points): 1.8 min on 16 vCPUs (AMD EPYC).", "Our DFT code, r²SCAN DFPT Γ-point phonons, permittivity and Born charges with their ground state (16 atoms, 120 k-points, further k-points of its own for the field's response): 1.9 min on 16 vCPUs (AMD EPYC).", "pydefect, finite-size charge corrections, 12 runs: 2 to 3 s each on 4 vCPUs (AMD EPYC), summing to 28 s.", "Its runs, timed or not, include those on the perfect crystal, and any on an element, but not those behind its hull of competing phases."]}}